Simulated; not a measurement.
{"series": "Loss of Et from MoEtZ5 as a radical, in the gas", "what_changes": "the ligand Z, which stays", "about": "These values are gathered from the members' own records, and the series may have further members that aren't given here. A pair of members is compared in the methods that have both. The methods disagree on it if two put it in opposite orders, each by more than any stated margin, and it's otherwise too close to tell if one is within that margin. Signs are counted likewise. A percentage is null where the mean size is within the margin. Agreement between methods doesn't show that they're right.", "quantities": [{"quantity": "the reaction's enthalpy at 298 K, in kJ/mol", "methods_and_checks": ["Single points, in Gaussian bases, on PBE0-D3(BJ) structures, with shared vibrational and spin–orbit terms. CCSD(T) is in a triple-zeta basis, with MP2's correction to quadruple zeta. A member may never have been made. The check that follows covers only the members that are marked as within it. On 30 measured transition metals' bond enthalpies (nearly all to F, Cl or methyl, and none of them to Zr or Hf), ωB97M-V is off by a mean of 18 kJ/mol (4.8%), and passes the marks that were set beforehand."], "members": [{"member": "MoEt6 (Z = Et)", "note": "It's within the check. ", "ωB97M-V": 79.2, "PBE0-D3(BJ)": 65.1, "r²SCAN-D4": 71.7, "ωB97M(2)": 103.1}, {"member": "MoEtCl5 (Z = Cl)", "note": "It's within the check. ωB97M-V's reaction energy is 29 kJ/mol below CCSD(T)'s 82 (both electronic), so the main value is unsure.", "ωB97M-V": 38.9, "PBE0-D3(BJ)": 43.0, "r²SCAN-D4": 47.2, "ωB97M(2)": 67.2, "CCSD(T)": 67.9}], "agreement": {"margin": 4.0, "all methods": {"on_each_member's_sign": {"agree": 2, "disagree": 0}, "on_each_pair's_order": {"agree": 1, "disagree": 0}}, "PBE0-D3(BJ) against ωB97M-V": {"on_each_member's_sign": {"agree": 2, "disagree": 0}, "on_each_pair's_order": {"agree": 1, "disagree": 0}, "mean_difference": -5.0, "mean_absolute_difference_as_percent_of_the_mean_size": 15.4, "mean_absolute_difference_in_changes_between_members_as_percent_of_their_mean_size": 45.2}, "r²SCAN-D4 against ωB97M-V": {"on_each_member's_sign": {"agree": 2, "disagree": 0}, "on_each_pair's_order": {"agree": 1, "disagree": 0}, "mean_difference": 0.4, "mean_absolute_difference_as_percent_of_the_mean_size": 13.4, "mean_absolute_difference_in_changes_between_members_as_percent_of_their_mean_size": 39.2}, "ωB97M(2) against ωB97M-V": {"on_each_member's_sign": {"agree": 2, "disagree": 0}, "on_each_pair's_order": {"agree": 1, "disagree": 0}, "mean_difference": 26.1, "mean_absolute_difference_as_percent_of_the_mean_size": 44.2, "mean_absolute_difference_in_changes_between_members_as_percent_of_their_mean_size": 10.9}}}, {"quantity": "the length of the bond that breaks, in Å", "methods_and_checks": ["Relaxed in PBE0-D3(BJ), in the DFT code. On 33 measured gas-phase bond lengths, PBE0-D3(BJ) is off by a mean of 0.009 Å (0.5%), and passes the marks that were set beforehand."], "members": [{"member": "MoEt6 (Z = Et)", "PBE0-D3(BJ)": 2.197}, {"member": "MoEtCl5 (Z = Cl)", "PBE0-D3(BJ)": 2.195}]}]}